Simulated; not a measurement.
{"formula": "SrCuSi3", "space_group": "I4mm", "property": "Bader charges", "method": {"name": "r²SCAN, with Bader's analysis of the density", "program": "our DFT code", "known_error": "In our tests on over 100 crystals, our DFT code's and VASP's mean charges of an element differed by 0.01 e in the median, and by about 0.3 e at most, in perchlorates, where our DFT code's match a calculation with all the electrons."}, "notes": ["Sites are numbered by element in the order of the structure's list, and are given only where an element's atoms differ by 0.05 e or more.", "A Bader charge is not an oxidation state: in a salt it's usually smaller, and in an alloy it also counts how the atoms share the space.", "Our own script averages the atoms' charges, and gives any maximum of the density on a bond between two like atoms of a non-metal or metalloid to those atoms.", "Electrons between the atoms, as in an electride, count as an atom's unless the density has a maximum there."], "values": {"mean_charges_e": {"Sr": 1.37, "Cu": -0.44, "Si": -0.31}, "charges_of_unlike_sites_e": {"Si1": -0.45, "Si2": -0.24}, "mean_basin_volumes_Å3": {"Sr": 17.2, "Cu": 15.9, "Si": 18.8}}, "structure": {"cell": {"a": 4.266, "c": 9.842}, "sites": [["Sr", "2a", 0, 0, 0], ["Cu", "2a", 0, 0, 0.3648], ["Si", "2a", 0, 0, 0.6132], ["Si", "4b", 0, 0.5, 0.2487]], "relaxed_in": "r²SCAN", "starting_structure": "a calculated one from the Open Quantum Materials Database"}, "ground_state": {"method": "r²SCAN", "program": "our DFT code", "energy_above_hull_meV_per_atom": 70, "magnetic_order": "none"}, "run_times": {"this_property": ["Our DFT code, r²SCAN single point with Bader charges (5 atoms, 972 k-points): 13 s on 4 vCPUs (Intel Xeon)."]}}